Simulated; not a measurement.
{"series": "on bare Ge(100), with buckled dimers (p(2×2)): a precursor of Zr dissociates at its bond to NMe₂", "what_changes": "the rest of the precursor", "about": "These values are gathered from the members' own records, and the series may have further members that aren't given here. A pair of members is compared in the methods that have both. The methods disagree on it if two put it in opposite orders, each by more than any stated margin, and it's otherwise too close to tell if one is within that margin. Signs are counted likewise. A percentage is null where the mean size is within the margin. Agreement between methods doesn't show that they're right.", "quantities": [{"quantity": "the barrier from the lowest earlier minimum on the surface to the saddle, in eV", "methods_and_checks": ["Plane-wave PAW DFT on slabs in the DFT code, with no zero-point terms. A learned potential proposed the structures, r²SCAN+rVV10 converged them, and any other method is a single point on those. This sort of step missed our check against measurements. Against 2 measured activation energies of water's and methanol's sticking on Si(001), with zero-point terms added, r²SCAN+rVV10 was off by 0.45 eV on average (123% of their mean size), and too low in each. On the same structures the error was 0.27 eV (74%) in HSE06-D3(BJ), 0.33 eV (92%) in rev-vdW-DF2, 0.15 eV (40%) in RPBE. An apparent activation energy of sticking is only a rough measure of the saddle's energy from the gas. No precursor was checked. RPBE has no dispersion term, so can put a state that dispersion binds, as it does a large adsorbed molecule, far too high. The methods' agreement is therefore also counted without it."], "members": [{"member": "Zr(NMe₂)₄", "note": "Its own record lists a doubt. Its saddle is very loose, or another motion's.", "r²SCAN+rVV10": 0.41, "HSE06-D3(BJ)": 0.31, "rev-vdW-DF2": 0.45, "RPBE": 0.52}, {"member": "ZrCp(NMe₂)₃", "note": "Its own record lists a doubt. Its path starts with one bond already parted, for which no saddle was located.", "r²SCAN+rVV10": 0.04, "HSE06-D3(BJ)": 0.01, "rev-vdW-DF2": 0.04, "RPBE": -0.05}], "agreement": {"margin": 0.03, "all methods but RPBE": {"on_each_member's_sign": {"agree": 1, "disagree": 0, "too_close_to_tell": 1}, "on_each_pair's_order": {"agree": 1, "disagree": 0}}, "all methods": {"on_each_member's_sign": {"agree": 1, "disagree": 1}, "on_each_pair's_order": {"agree": 1, "disagree": 0}}, "HSE06-D3(BJ) against r²SCAN+rVV10": {"on_each_member's_sign": {"agree": 1, "disagree": 0, "too_close_to_tell": 1}, "on_each_pair's_order": {"agree": 1, "disagree": 0}, "mean_difference": -0.065, "mean_absolute_difference_as_percent_of_the_mean_size": 28.9, "mean_absolute_difference_in_changes_between_members_as_percent_of_their_mean_size": 18.9}, "rev-vdW-DF2 against r²SCAN+rVV10": {"on_each_member's_sign": {"agree": 2, "disagree": 0}, "on_each_pair's_order": {"agree": 1, "disagree": 0}, "mean_difference": 0.02, "mean_absolute_difference_as_percent_of_the_mean_size": 8.9, "mean_absolute_difference_in_changes_between_members_as_percent_of_their_mean_size": 10.8}, "RPBE against r²SCAN+rVV10": {"on_each_member's_sign": {"agree": 1, "disagree": 1}, "on_each_pair's_order": {"agree": 1, "disagree": 0}, "mean_difference": 0.01, "mean_absolute_difference_as_percent_of_the_mean_size": 44.4, "mean_absolute_difference_in_changes_between_members_as_percent_of_their_mean_size": 54.1}}}, {"quantity": "the largest rise on the whole way from the reactants to the products, any desorption included, in eV", "methods_and_checks": ["Plane-wave PAW DFT on slabs in the DFT code, with no zero-point terms. A learned potential proposed the structures, r²SCAN+rVV10 converged them, and any other method is a single point on those. This sort of step missed our check against measurements. Against 2 measured activation energies of water's and methanol's sticking on Si(001), with zero-point terms added, r²SCAN+rVV10 was off by 0.45 eV on average (123% of their mean size), and too low in each. On the same structures the error was 0.27 eV (74%) in HSE06-D3(BJ), 0.33 eV (92%) in rev-vdW-DF2, 0.15 eV (40%) in RPBE. An apparent activation energy of sticking is only a rough measure of the saddle's energy from the gas. No precursor was checked. RPBE has no dispersion term, so can put a state that dispersion binds, as it does a large adsorbed molecule, far too high. The methods' agreement is therefore also counted without it."], "members": [{"member": "Zr(NMe₂)₄", "note": "Its own record lists a doubt. Its saddle is very loose, or another motion's.", "r²SCAN+rVV10": 0.41, "HSE06-D3(BJ)": 0.31, "rev-vdW-DF2": 0.45, "RPBE": 0.52}, {"member": "ZrCp(NMe₂)₃", "note": "Its own record lists a doubt. Its path starts with one bond already parted, for which no saddle was located.", "r²SCAN+rVV10": 0.04, "HSE06-D3(BJ)": 0.01, "rev-vdW-DF2": 0.04, "RPBE": 0.45}], "agreement": {"margin": 0.03, "all methods but RPBE": {"on_each_member's_sign": {"agree": 1, "disagree": 0, "too_close_to_tell": 1}, "on_each_pair's_order": {"agree": 1, "disagree": 0}}, "all methods": {"on_each_member's_sign": {"agree": 1, "disagree": 0, "too_close_to_tell": 1}, "on_each_pair's_order": {"agree": 1, "disagree": 0}}, "HSE06-D3(BJ) against r²SCAN+rVV10": {"on_each_member's_sign": {"agree": 1, "disagree": 0, "too_close_to_tell": 1}, "on_each_pair's_order": {"agree": 1, "disagree": 0}, "mean_difference": -0.065, "mean_absolute_difference_as_percent_of_the_mean_size": 28.9, "mean_absolute_difference_in_changes_between_members_as_percent_of_their_mean_size": 18.9}, "rev-vdW-DF2 against r²SCAN+rVV10": {"on_each_member's_sign": {"agree": 2, "disagree": 0}, "on_each_pair's_order": {"agree": 1, "disagree": 0}, "mean_difference": 0.02, "mean_absolute_difference_as_percent_of_the_mean_size": 8.9, "mean_absolute_difference_in_changes_between_members_as_percent_of_their_mean_size": 10.8}, "RPBE against r²SCAN+rVV10": {"on_each_member's_sign": {"agree": 2, "disagree": 0}, "on_each_pair's_order": {"agree": 1, "disagree": 0}, "mean_difference": 0.26, "mean_absolute_difference_as_percent_of_the_mean_size": 115.6, "mean_absolute_difference_in_changes_between_members_as_percent_of_their_mean_size": 81.1}}}, {"quantity": "the saddle's energy from the gas, in eV", "methods_and_checks": ["Plane-wave PAW DFT on slabs in the DFT code, with no zero-point terms. A learned potential proposed the structures, r²SCAN+rVV10 converged them, and any other method is a single point on those. This sort of step missed our check against measurements. Against 2 measured activation energies of water's and methanol's sticking on Si(001), with zero-point terms added, r²SCAN+rVV10 was off by 0.45 eV on average (123% of their mean size), and too low in each. On the same structures the error was 0.27 eV (74%) in HSE06-D3(BJ), 0.33 eV (92%) in rev-vdW-DF2, 0.15 eV (40%) in RPBE. An apparent activation energy of sticking is only a rough measure of the saddle's energy from the gas. No precursor was checked. RPBE has no dispersion term, so can put a state that dispersion binds, as it does a large adsorbed molecule, far too high. The methods' agreement is therefore also counted without it."], "members": [{"member": "Zr(NMe₂)₄", "note": "Its own record lists a doubt. Its saddle is very loose, or another motion's.", "r²SCAN+rVV10": -2.71, "HSE06-D3(BJ)": -2.79, "rev-vdW-DF2": -1.95, "RPBE": 0.36}, {"member": "ZrCp(NMe₂)₃", "note": "Its own record lists a doubt. Its path starts with one bond already parted, for which no saddle was located.", "r²SCAN+rVV10": -1.86, "HSE06-D3(BJ)": -2.02, "rev-vdW-DF2": -1.38, "RPBE": 0.4}], "agreement": {"margin": 0.03, "all methods but RPBE": {"on_each_member's_sign": {"agree": 2, "disagree": 0}, "on_each_pair's_order": {"agree": 1, "disagree": 0}}, "all methods": {"on_each_member's_sign": {"agree": 0, "disagree": 2}, "on_each_pair's_order": {"agree": 1, "disagree": 0}}, "HSE06-D3(BJ) against r²SCAN+rVV10": {"on_each_member's_sign": {"agree": 2, "disagree": 0}, "on_each_pair's_order": {"agree": 1, "disagree": 0}, "mean_difference": -0.12, "mean_absolute_difference_as_percent_of_the_mean_size": 5.3, "mean_absolute_difference_in_changes_between_members_as_percent_of_their_mean_size": 9.4}, "rev-vdW-DF2 against r²SCAN+rVV10": {"on_each_member's_sign": {"agree": 2, "disagree": 0}, "on_each_pair's_order": {"agree": 1, "disagree": 0}, "mean_difference": 0.62, "mean_absolute_difference_as_percent_of_the_mean_size": 27.1, "mean_absolute_difference_in_changes_between_members_as_percent_of_their_mean_size": 32.9}, "RPBE against r²SCAN+rVV10": {"on_each_member's_sign": {"agree": 0, "disagree": 2}, "on_each_pair's_order": {"agree": 1, "disagree": 0}, "mean_difference": 2.67, "mean_absolute_difference_as_percent_of_the_mean_size": 116.6, "mean_absolute_difference_in_changes_between_members_as_percent_of_their_mean_size": 95.3}}}, {"quantity": "the reaction energy, in eV", "methods_and_checks": ["Plane-wave PAW DFT on slabs in the DFT code, with no zero-point terms. A learned potential proposed the structures, r²SCAN+rVV10 converged them, and any other method is a single point on those. This sort of step missed our check against measurements. Against 2 measured activation energies of water's and methanol's sticking on Si(001), with zero-point terms added, r²SCAN+rVV10 was off by 0.45 eV on average (123% of their mean size), and too low in each. On the same structures the error was 0.27 eV (74%) in HSE06-D3(BJ), 0.33 eV (92%) in rev-vdW-DF2, 0.15 eV (40%) in RPBE. An apparent activation energy of sticking is only a rough measure of the saddle's energy from the gas. No precursor was checked. RPBE has no dispersion term, so can put a state that dispersion binds, as it does a large adsorbed molecule, far too high. The methods' agreement is therefore also counted without it."], "members": [{"member": "Zr(NMe₂)₄", "note": "Its own record lists a doubt.", "r²SCAN+rVV10": -2.9, "HSE06-D3(BJ)": -3.06, "rev-vdW-DF2": -2.15, "RPBE": 0.19}, {"member": "ZrCp(NMe₂)₃", "note": "Its own record lists a doubt.", "r²SCAN+rVV10": -2.87, "HSE06-D3(BJ)": -3.09, "rev-vdW-DF2": -2.15, "RPBE": 0.12}], "agreement": {"margin": 0.03, "all methods but RPBE": {"on_each_member's_sign": {"agree": 2, "disagree": 0}, "on_each_pair's_order": {"agree": 0, "disagree": 0, "too_close_to_tell": 1}}, "all methods": {"on_each_member's_sign": {"agree": 0, "disagree": 2}, "on_each_pair's_order": {"agree": 0, "disagree": 0, "too_close_to_tell": 1}}, "HSE06-D3(BJ) against r²SCAN+rVV10": {"on_each_member's_sign": {"agree": 2, "disagree": 0}, "on_each_pair's_order": {"agree": 0, "disagree": 0, "too_close_to_tell": 1}, "mean_difference": -0.19, "mean_absolute_difference_as_percent_of_the_mean_size": 6.6, "mean_absolute_difference_in_changes_between_members_as_percent_of_their_mean_size": null}, "rev-vdW-DF2 against r²SCAN+rVV10": {"on_each_member's_sign": {"agree": 2, "disagree": 0}, "on_each_pair's_order": {"agree": 0, "disagree": 0, "too_close_to_tell": 1}, "mean_difference": 0.735, "mean_absolute_difference_as_percent_of_the_mean_size": 25.5, "mean_absolute_difference_in_changes_between_members_as_percent_of_their_mean_size": null}, "RPBE against r²SCAN+rVV10": {"on_each_member's_sign": {"agree": 0, "disagree": 2}, "on_each_pair's_order": {"agree": 0, "disagree": 0, "too_close_to_tell": 1}, "mean_difference": 3.04, "mean_absolute_difference_as_percent_of_the_mean_size": 105.4, "mean_absolute_difference_in_changes_between_members_as_percent_of_their_mean_size": null}}}]}